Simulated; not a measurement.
{"formula": "MnRh3", "space_group": "Pm-3m", "property": "magnetic moments under pressure", "method": {"name": "r²SCAN, from cells of slightly less and more volume with the shape and atoms relaxed, at 0 K", "program": "dft", "known_error": "In our tests of r²SCAN on three strongly magnetic metals, the net moment's fall with pressure was within 12% of the measured one in two of them, but three times too small in YFe₂, and in 29 crystals whose d ln m/d ln V was 1 or more, another meta-GGA found no magnetic order in half, and typically differed by a factor of two in the rest."}, "notes": ["The remaining notes are on the crystal's structure and ground state.", "r²SCAN can give a metal moments that are too large, or that the real one lacks, and can choose the wrong order."], "caution": "The crystal's structure or ground state is in some doubt; see the notes after the results.", "values": {"log_moment_slope_with_log_volume": 0.79, "hydrostatic_bulk_modulus_GPa": 218}, "structure": {"cell": {"a": 3.8}, "sites": [["Mn", "1a", 0, 0, 0], ["Rh", "3c", 0, 0.5, 0.5]], "relaxed_in": "r²SCAN", "starting_structure": "a calculated one, made by putting other elements into a structure from the Materials Project or the Crystallography Open Database and relaxing it with the learned potential PET-OMat"}, "ground_state": {"method": "r²SCAN", "program": "dft", "energy_above_hull_meV_per_atom": 6, "magnetic_order": "antiferromagnetic"}, "notes_on_the_results": {"notes": ["With 2% less and more volume (steps of 0.02 in ln V), and the shape and atoms relaxed, in the same magnetic order, the pressure changes by +4.58 and −4.15 GPa, which is a bulk modulus of 218 GPa.", "The integral of the spin density's size, which is 1.09 μB per atom, changes by −1.61% when squeezed and by +1.55% when stretched, so d ln m/d ln V is 0.79.", "The remaining notes are on the crystal's structure and ground state.", "In its magnetic order, a distortion strains the crystal by up to 0.6%, which is averaged out in the structure that is given."]}, "run_times": {"this_property": ["r²SCAN relaxation in a fixed cell, 5 runs (8 atoms, 810 k-points, spin-polarised, 1 step): 10 to 11 s each on 16 vCPUs (AMD EPYC), summing to 51 s."]}}